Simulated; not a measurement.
{"formula": "BaAl2(P2O7)2", "space_group": "P-1", "property": "point defect", "of": {"defect": "N on O's site", "site": ["O", "2i", 0.3238, 0.3692, 0.2371]}, "method": {"name": "r²SCAN supercell at one k-point, searched from several starting structures in PBEsol, relaxed in VASP, given its energies by single points in our DFT code, corrected for its size, and set against HSE06's band edges", "program": "VASP 6.6.1 for the supercells' structures, with our DFT code for their energies, our DFT code for the band edges and the permittivity, and pydefect 0.10.1 for the correction", "known_error": "Twenty-four acceptors' levels were 0.26 eV from measured ones on average, and mostly too deep; formation energies were 0.5 eV off for Schottky and Frenkel pairs, nearly all in halides, and a like calculation of neutral oxygen vacancies was 0.8 eV off. All those tests but the oxygen vacancies' had VASP's energies for the supercells, and not our DFT code's. The cells weren't relaxed again in our DFT code, which would usually change the energies only slightly. A capture's relaxation and emission peak are more sensitive to that."}, "notes": ["The remaining notes are on the crystal's structure and ground state.", "The gap in r²SCAN is typically 20 to 30% too narrow, by our tests."], "values": {"host_band_gap_eV": 7.47, "stable_charges": null, "transition_levels": [{"charges": "+3/+2", "above_valence_band_eV": null, "below_conduction_band_eV": null}, {"charges": "+2/+1", "above_valence_band_eV": null, "below_conduction_band_eV": null}, {"charges": "+1/0", "above_valence_band_eV": null, "below_conduction_band_eV": null}, {"charges": "0/-1", "above_valence_band_eV": 3.19, "below_conduction_band_eV": 4.29}], "formation_energy_with_fermi_level_at_valence_band_top_eV": {"+3": null, "+2": null, "+1": null, "0": 2.74, "-1": 5.93}, "formation_energy_with_fermi_level_in_mid_gap_eV": 2.19, "growth_for_these_energies": {"favours_the_defect": "most", "chemical_potentials_from_elements_at_0_K_eV": {"N": -1.03, "O": -3.42}, "in_equilibrium_with": ["N₂ gas at 1000 K and 1 bar", "elemental P", "solid AlPO₄ from the Materials Project", "solid Ba₂P₂O₇ from the Materials Project"]}, "unpaired_electrons": {"+3": null, "+2": null, "+1": null, "0": 1, "-1": 0}, "capture_of_a_carrier": {"charge_before": 0, "captures": "electron", "zero_phonon_line_eV": 4.29, "relaxation_energy_eV": 1.46, "mean_phonon_energy_meV": 91, "huang_rhys_factor": null, "classical_barrier_to_nonradiative_capture_eV": null, "emission_peak_if_radiative_eV": 2.83, "emission_width_at_300_K_eV": 0.88}}, "structure": {"cell": {"a": 6.041, "b": 6.088, "c": 7.778, "alpha": 96.59, "beta": 102.3, "gamma": 104.67}, "sites": [["Ba", "1a", 0, 0, 0], ["Al", "2i", 0.3775, 0.6907, 0.2293], ["P", "2i", 0.1808, 0.4648, 0.8073], ["P", "2i", 0.4881, 0.2444, 0.3372], ["O", "2i", 0.0747, 0.6762, 0.2627], ["O", "2i", 0.2259, 0.6382, 0.9772], ["O", "2i", 0.2464, 0.6144, 0.6593], ["O", "2i", 0.3238, 0.3692, 0.2371], ["O", "2i", 0.3328, 0.3001, 0.8288], ["O", "2i", 0.4293, 0.0077, 0.2225], ["O", "2i", 0.4789, 0.2409, 0.5271]], "relaxed_in": "r²SCAN", "starting_structure": "a guess, made by putting other elements into another crystal's structure, and relaxing or resizing it with learned potentials"}, "ground_state": {"method": "r²SCAN", "program": "our DFT code", "energy_above_hull_meV_per_atom": 0, "magnetic_order": "none"}, "notes_on_the_results": {"notes": ["Charges from +3 to −1 were calculated, in a supercell of 84 atoms whose images lie 9.6 Å apart. There, at one mean-value k-point, away from Γ, VASP relaxed 17 defect structures with PBEsol, and then, with r²SCAN, the best at each charge that the defect held. A relaxation stops, often at its first step in the second functional, once it is predicted to gain under 4 meV more in the first or 8 meV in the second, and that gain is counted. One that runs out of steps may have up to 50 meV left. The size correction (after Kumagai and Oba) uses a static permittivity of 5.5 to 7.7 by axis. Of three sites it is on the one that is lowest at a charge of −1, by 0.01 and 0.10 eV in PBEsol. Its other charges were started only there, and on another site its levels may differ. Of the seven sites that O has, only three were calculated.", "Aligned by the mean electrostatic potential, HSE06's valence-band top lies 0.88 eV below r²SCAN's, and its conduction-band bottom 0.27 eV above r²SCAN's, whose gap is 6.32 eV with the supercell's settings. Unless it is said below, a deep level stays put while those edges move, so its depth changes by that edge's shift.", "The formation energies and levels are from single points in our DFT code with r²SCAN, at the same k-point, on the structures that VASP relaxed: the perfect cell's and the defect's at charges of +3, +2, +1, 0 and −1. The elements' energies are our DFT code's too, as the chemical potentials are. The structures, the spins, the orbitals that decide which states count and the relaxation that follows a capture are VASP's. So are r²SCAN's own gap and band edges above, and the energy by which the perfect crystal traps a carrier, which therefore compares only roughly with the energies here.", "At a charge of −1, it has 1 P at 1.54 Å and 1 Al at 1.85 Å, where O had 1 P at 1.54 Å and 1 Al at 1.91 Å. At a charge of 0, with one unpaired electron and 77% of the atoms' spin on one N, it has 1 P at 1.62 Å and 1 Al at 1.95 Å, where O had 1 P at 1.54 Å and 1 Al at 1.91 Å. At a charge of +1, it has 1 O at 1.56 Å, 1 P at 1.66 Å and 1 Al at 1.95 Å, where O had 1 P at 1.54 Å and 1 Al at 1.91 Å, and lies 0.7 Å off the site. At a charge of +2, with one unpaired electron and 71% of the atoms' spin on one N, it has 1 O at 1.40 Å and 1 Al at 2.00 Å, where O had 1 P at 1.54 Å and 1 Al at 1.91 Å (of which 1 P is now 1.75 Å away), and lies 0.9 Å off the site. At a charge of +3, it has 1 O at 1.23 Å, where O had 1 P at 1.54 Å and 1 Al at 1.91 Å (of which 1 Al is now 2.83 Å away and 1 P is now 1.75 Å away), and lies 0.6 Å off the site, and one P atom has moved 1.1 Å off its site.", "At a charge of 0 the defect can capture an electron from the conduction-band bottom, which frees 4.29 eV. The atoms then move, by 2.5 amu^½ Å in mass-weighted distance, and give 1.46 eV to phonons, so the emission peaks at 2.83 eV. Of that relaxation, 0.47 eV is the correction for the cell's size, mostly for the ions' polarisation beyond it. The motion and its forces are only those within the cell. By the forces that set off that motion, the phonons' mean energy is 91 meV. That makes the band 0.86 eV wide at half its height in the cold, and 0.88 eV at 300 K. The classical barrier to capture and the Huang–Rhys factor are too sensitive to the small forces that were left on the initial structure to be given. Any error in HSE06's gap passes into these energies. Stiff modes rule the phonons' mean energy, so a Huang–Rhys factor made from it would be a lower bound. The electron is taken from its band's edge, though by this method it first traps itself in this crystal, by 0.94 eV, which would lower the zero-phonon line by as much. In our tests in GaN, this method's emission peaks were 0.15 to 0.9 eV too low.", "N₂ and O₂ are taken as no richer than at 1000 K and 1 bar, and all else is at 0 K. With the Fermi level less than 1.55 eV below the conduction-band bottom its energy is below zero, so it would form until it had pushed the Fermi level back.", "The size correction reaches 2.4 eV, so the energy at a charge of +3 is less sure. By this method, the last hole at a charge of +3, +2 and +1 is bound hardly more deeply, if at all, than one that traps itself in the perfect crystal, which gains 0.91 eV with its self-interaction avoided. So it may belong or pass to the host, and those charges may not be stable. Only the nearest neighbours are listed, so longer bonds may be left out. HSE06 often makes so wide a gap too narrow, by a few tenths of an eV or, in the widest, by over 2 eV, so levels may lie further from one edge or both than is given, and one just inside the true gap may be missed. The edges' error also passes into the formation energies of charged states, and of those with a shallow or localised carrier.", "With two or more holes, this defect may have a lower structure than the search found, since the atoms around it can then bond or move in more ways than were tried. So the values that this is likeliest to change aren't given, and the others are for the structures that were found."]}, "run_times": {"this_property": ["Our DFT code, r²SCAN single point (21 atoms, 45 k-points): 14 s on 4 vCPUs (AMD EPYC).", "Our DFT code, HSE06 single point with band energies (21 atoms, 18 k-points, bands at 2 k-points): 75 s on 16 vCPUs (AMD EPYC).", "Our DFT code, r²SCAN single point with band energies (21 atoms, 80 k-points, bands at 4 k-points): 8 s on 16 vCPUs (AMD EPYC).", "Our DFT code, r²SCAN DFPT Γ-point phonons, permittivity and Born charges with their ground state (21 atoms, 45 k-points, further k-points of its own for the field's response): 46 s on 16 vCPUs (AMD EPYC).", "pydefect, finite-size charge corrections, 20 runs: 2 to 3 s each on 4 vCPUs (AMD EPYC), summing to 48 s.", "Our DFT code, r²SCAN single point, 6 runs (84 atoms, 1 k-point): from 18 s to 53 s (spin-polarised) on 4 vCPUs (Intel Xeon), summing to 3.3 min.", "Its runs, timed or not, include those on the perfect crystal, and any on an element, but not those behind its hull of competing phases."]}}